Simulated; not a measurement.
{"material": "amorphous SiO₂/largely crystalline HfO₂ with an oxide layer of 50% B and 50% Ba, at 10.9×10¹⁴ cations/cm²", "family": "thinner and thicker dipole layers between amorphous silica and largely crystalline hafnia", "design": {"dopant": "B", "codopant": "Ba", "share": 50, "cations": 12}, "added_cations_1e14_per_cm2": {"B": 5.44, "Ba": 5.44}, "method": "Learned potentials made this structure. NEP89 quenched the two films, and PET-MAD relaxed them, and then, with every mass set to 25 u, melted the middle of the stack at 5000 K, held it at 3200 K for 4.5 ps, cooled it to 1400 K in 9 ps and then to 100 K, and relaxed it. r²SCAN at 500 eV (PAW, Γ point, dipole correction) then relaxed it for up to 12 steps, towards 0.12 eV/Å. Atoms tagged 0 stayed where the potentials put them, and those tagged 2 moved as one body. The undoped stacks' and crystalline oxides' values were calculated beforehand in the DFT code, with the same PAW files. A threshold shift is the vacuum step of a blank, which is the same stack with a layer of HfO₂, less this stack's. The blank's layer has as many cations as this one. What HSE06 adds to the blank is taken from a blank with eight. No cell was tested for whether bonds still join the silica to the hafnia.", "check_against_measurements": "At this dose the method failed its check. With La, Al and Y, mean shifts from the blank were 0.37 V off, where predicting no shift gives 0.29, though the three came out in the measured order. From the stack with no layer, which wasn't the check's zero, they were 0.20 V off. The measured values were interpolated or scaled from other doses, and the other elements and quantities are unchecked at this one. No measured shift was compared for B. No measured shift was compared for Ba.", "limits": "There is no silicon channel, gate metal or fixed charge, and the layer was put at the interface by hand. The potentials have no explicit long-range electrostatics. PET-MAD's energies favour large dipoles more than r²SCAN's do, so it probably exaggerates differences between layers. The slab's free faces can set its gap. The melt's height is fixed by an assumed volume for each oxide, which the added thickness mostly repeats.", "note": "This is one small glass. Its step scatters from glass to glass by 0.6 to 1.2 V, depending on the layer, so only the mean of many is a prediction. A state's shares are as the DFT code divides it among the atoms, and another division would give other shares.", "zero_of_the_shifts": "The blank only adds HfO₂ to HfO₂, which should shift nothing, yet its vacuum step lies 0.41 ± 0.05 V from that of the stack with no layer, for an unknown cause. So the zero of these shifts is unsure by about that much, and those from the blank were mostly more negative than the measured ones.", "threshold_shift_of_all_cells_V": {"mean": -1.171, "standard_error": 0.091, "cells": 126, "mean_from_the_stack_with_no_layer": -0.758}, "r2SCAN": {"vacuum_step_hafnia_less_silica_eV": -1.958, "slab_gap_eV": 3.485, "highest_filled_state_shares": {"Si": 0.05, "O": 0.94, "Hf": 0.0, "Ba": 0.01, "B": 0.0}, "lowest_empty_state_shares": {"Si": 0.0, "O": 0.4, "Hf": 0.6, "Ba": 0.0, "B": 0.0}, "threshold_shift_V": 0.3, "largest_force_left_eV_per_angstrom": 0.067, "dopants": {"B": {"effective_coordination_number": 2.91, "oxygen_bond_angstrom": 1.372, "share_of_its_oxygens_on_Si": 0.0, "share_of_its_oxygens_on_Hf": 0.76}, "Ba": {"effective_coordination_number": 5.22, "oxygen_bond_angstrom": 2.685, "share_of_its_oxygens_on_Si": 0.4, "share_of_its_oxygens_on_Hf": 0.44}}, "Si_O_Si_bridges": 45, "oxygens_on_one_Si": 6, "O_O_bonds": 0}, "structure_from_the_learned_potentials": {"cell_angstrom": [10.5, 10.5, 30.0], "elements": "Si O Si Si Si O O O O Si O O Si O O O O O Si O O Si O O Si Si O Si O Si O O O O Si O O Si O Si O O O Si Si O Si Si Si O Si O O O Si O O O O O O O O Si O O O O O Si O O Hf O Hf O O O O O O Hf O O O Hf Hf O Hf O O Hf Hf Hf O O Hf O Hf O O Hf Hf Hf O Hf O O O Hf O O Hf Hf Hf O O O O O O Hf O O Hf O O O O O O O O O O Hf O O Hf Hf O O O O Ba B O Ba O B O O O Ba O O Ba O Ba B Ba O O O O B B O O B O", "tags": "000010011100010000011100110110011101101110000110110000111001101111001000221212122212212122222111211121122122221122122121122111222221111112111111111111111111111111111111111", "positions_angstrom": [[8.664, 9.329, 6.08], [10.185, 8.838, 6.019], [7.684, 6.596, 5.933], [7.259, 2.282, 8.359], [8.958, 8.47, 11.018], [2.057, 10.131, 6.001], [5.978, 1.662, 7.565], [2.561, 5.521, 11.086], [4.187, 7.172, 12.123], [2.806, 2.378, 8.921], [9.453, 3.037, 5.086], [3.985, 9.291, 7.476], [4.941, 5.082, 6.106], [10.384, 0.266, 9.21], [10.035, 4.465, 7.335], [1.264, 8.725, 8.065], [8.048, 9.364, 7.6], [1.68, 3.224, 8.132], [7.469, 8.053, 8.399], [3.685, 0.16, 12.101], [3.609, 7.385, 9.498], [2.319, 0.589, 11.37], [6.226, 5.941, 5.59], [8.746, 0.332, 5.469], [5.257, 4.381, 9.044], [3.889, 6.364, 10.751], [8.416, 2.32, 7.243], [9.228, 0.862, 10.204], [4.139, 3.229, 9.158], [5.539, 1.998, 6.019], [4.389, 0.881, 5.749], [5.832, 9.129, 12.43], [10.372, 8.246, 10.221], [7.913, 1.404, 9.5], [3.386, 0.126, 6.79], [2.368, 1.85, 10.378], [0.447, 4.883, 9.782], [2.026, 5.938, 5.953], [8.748, 10.092, 11.067], [5.184, 10.292, 11.436], [6.736, 3.707, 8.955], [6.88, 1.986, 5.096], [7.811, 8.13, 5.331], [4.512, 8.522, 8.777], [0.859, 4.606, 8.249], [9.697, 1.951, 11.298], [0.218, 2.287, 12.557], [1.22, 8.806, 6.443], [1.015, 5.016, 11.322], [5.11, 5.379, 10.316], [9.922, 4.499, 5.706], [8.8, 5.603, 5.311], [1.813, 5.718, 7.554], [5.887, 7.891, 8.258], [5.111, 7.937, 13.304], [1.272, 0.977, 12.57], [6.114, 1.037, 11.62], [4.932, 5.23, 7.709], [3.539, 5.602, 5.488], [1.883, 9.757, 10.532], [1.071, 3.568, 12.072], [0.9, 5.006, 5.19], [4.879, 9.634, 9.954], [0.735, 9.37, 9.445], [7.843, 7.925, 9.961], [0.225, 5.994, 12.28], [4.967, 3.49, 5.795], [1.839, 7.519, 5.7], [6.145, 6.937, 14.011], [8.409, 1.913, 5.672], [7.998, 6.759, 7.547], [3.024, 1.074, 8.034], [6.21, 5.173, 23.388], [7.322, 3.423, 23.098], [4.5, 10.362, 20.826], [10.043, 10.42, 22.9], [7.433, 1.705, 17.363], [7.652, 1.674, 24.912], [3.424, 1.588, 20.994], [4.844, 1.67, 24.864], [10.042, 3.416, 22.896], [3.546, 10.42, 24.487], [8.164, 10.318, 16.121], [2.074, 10.419, 23.095], [7.324, 10.425, 23.098], [10.141, 7.236, 17.329], [0.958, 1.67, 23.377], [5.596, 5.062, 21.24], [0.96, 8.67, 23.38], [2.402, 8.671, 24.91], [2.401, 1.673, 24.903], [8.798, 3.42, 24.485], [0.96, 5.169, 23.378], [9.676, 3.508, 20.741], [3.364, 8.486, 21.131], [8.67, 5.376, 20.668], [6.211, 8.674, 23.386], [8.627, 1.735, 20.986], [9.845, 7.008, 20.727], [8.21, 3.441, 19.215], [4.794, 10.423, 22.904], [4.787, 6.864, 20.76], [1.738, 5.143, 19.251], [8.797, 10.422, 24.487], [7.654, 5.171, 24.914], [1.867, 1.704, 19.596], [10.096, 1.671, 24.856], [4.844, 5.172, 24.863], [2.072, 6.92, 23.096], [6.208, 1.673, 23.387], [0.456, 6.582, 15.555], [6.844, 8.759, 17.371], [3.546, 6.919, 24.488], [3.544, 3.42, 24.487], [9.683, 0.011, 20.776], [10.041, 6.919, 22.896], [4.844, 8.67, 24.86], [5.926, 8.682, 21.207], [2.401, 5.17, 24.908], [0.603, 6.875, 19.171], [5.701, 10.429, 19.274], [8.8, 6.921, 24.488], [7.654, 8.677, 24.913], [0.462, 3.317, 19.167], [4.606, 3.268, 20.768], [2.95, 3.512, 19.597], [4.793, 6.921, 22.903], [10.096, 5.168, 24.853], [4.793, 3.42, 22.904], [2.073, 3.422, 23.091], [10.096, 8.666, 24.856], [8.264, 10.433, 19.284], [0.934, 8.824, 21.139], [6.151, 6.893, 19.278], [0.678, 1.664, 21.241], [7.143, 8.765, 19.437], [0.723, 5.15, 21.166], [7.322, 6.924, 23.103], [7.153, 1.631, 19.422], [7.662, 5.399, 18.749], [0.244, 0.328, 19.077], [3.386, 6.152, 19.617], [8.743, 8.695, 21.044], [2.731, 6.018, 15.235], [1.726, 7.75, 13.414], [0.88, 10.342, 17.908], [8.899, 8.088, 12.54], [8.634, 6.166, 13.964], [8.656, 7.364, 18.917], [1.637, 5.917, 15.961], [5.522, 2.946, 18.994], [0.599, 9.129, 17.395], [5.944, 1.694, 21.224], [9.791, 2.908, 16.762], [4.486, 3.072, 16.816], [1.52, 5.323, 17.231], [4.899, 6.75, 16.326], [8.727, 8.031, 16.104], [7.806, 0.415, 13.36], [7.894, 9.02, 16.54], [3.784, 1.0, 15.521], [4.08, 8.558, 14.385], [2.57, 10.13, 19.846], [1.77, 0.852, 17.508], [6.213, 0.933, 15.436], [5.352, 3.553, 17.671], [2.216, 9.08, 20.661], [9.935, 2.404, 13.943], [6.167, 4.684, 17.539], [7.17, 0.825, 16.352], [9.027, 5.407, 17.315]]}, "structure_after_r2SCAN": {"cell_angstrom": [10.5, 10.5, 30.0], "elements": "Si O Si Si Si O O O O Si O O Si O O O O O Si O O Si O O Si Si O Si O Si O O O O Si O O Si O Si O O O Si Si O Si Si Si O Si O O O Si O O O O O O O O Si O O O O O Si O O Hf O Hf O O O O O O Hf O O O Hf Hf O Hf O O Hf Hf Hf O O Hf O Hf O O Hf Hf Hf O Hf O O O Hf O O Hf Hf Hf O O O O O O Hf O O Hf O O O O O O O O O O Hf O O Hf Hf O O O O Ba B O Ba O B O O O Ba O O Ba O Ba B Ba O O O O B B O O B O", "tags": "000010011100010000011100110110011101101110000110110000111001101111001000221212122212212122222111211121122122221122122121122111222221111112111111111111111111111111111111111", "positions_angstrom": [[8.664, 9.329, 6.08], [10.185, 8.838, 6.019], [7.684, 6.596, 5.933], [7.259, 2.282, 8.359], [8.978, 8.454, 10.998], [2.057, 10.131, 6.001], [5.978, 1.662, 7.565], [2.489, 5.52, 11.037], [4.073, 7.196, 12.059], [2.804, 2.381, 8.909], [9.453, 3.037, 5.086], [3.985, 9.291, 7.476], [4.941, 5.082, 6.106], [10.395, 0.24, 9.128], [10.035, 4.465, 7.335], [1.264, 8.725, 8.065], [8.048, 9.364, 7.6], [1.68, 3.224, 8.132], [7.469, 8.053, 8.399], [3.675, 0.216, 12.083], [3.586, 7.37, 9.445], [2.308, 0.598, 11.338], [6.226, 5.941, 5.59], [8.746, 0.332, 5.469], [5.248, 4.379, 9.044], [3.823, 6.357, 10.707], [8.416, 2.32, 7.243], [9.25, 0.845, 10.116], [4.143, 3.216, 9.155], [5.539, 1.998, 6.019], [4.389, 0.881, 5.749], [5.728, 9.128, 12.437], [10.397, 8.226, 10.219], [7.905, 1.375, 9.476], [3.386, 0.126, 6.79], [2.337, 1.864, 10.363], [0.39, 4.82, 9.764], [2.026, 5.938, 5.953], [8.801, 10.08, 10.997], [5.152, 10.29, 11.408], [6.733, 3.705, 8.97], [6.88, 1.986, 5.096], [7.811, 8.13, 5.331], [4.512, 8.522, 8.777], [0.859, 4.606, 8.249], [9.76, 1.957, 11.162], [0.203, 2.26, 12.473], [1.22, 8.806, 6.443], [0.961, 4.975, 11.285], [5.067, 5.368, 10.323], [9.922, 4.499, 5.706], [8.8, 5.603, 5.311], [1.813, 5.718, 7.554], [5.887, 7.891, 8.258], [4.951, 7.939, 13.272], [1.264, 0.964, 12.551], [6.112, 1.015, 11.51], [4.932, 5.23, 7.709], [3.539, 5.602, 5.488], [1.882, 9.763, 10.518], [1.079, 3.555, 12.087], [0.9, 5.006, 5.19], [4.832, 9.624, 9.949], [0.74, 9.36, 9.432], [7.85, 7.913, 9.956], [0.074, 5.93, 12.164], [4.967, 3.49, 5.795], [1.839, 7.519, 5.7], [5.964, 6.911, 13.963], [8.409, 1.913, 5.672], [7.998, 6.759, 7.547], [3.024, 1.074, 8.034], [5.967, 4.728, 22.981], [7.079, 2.978, 22.69], [4.263, 9.915, 20.417], [9.8, 9.976, 22.493], [7.208, 1.329, 17.017], [7.409, 1.229, 24.504], [3.201, 1.138, 20.572], [4.6, 1.225, 24.456], [9.799, 2.971, 22.488], [3.303, 9.975, 24.079], [7.858, 9.935, 15.773], [1.83, 9.974, 22.687], [7.08, 9.98, 22.691], [9.916, 6.862, 16.959], [0.715, 1.225, 22.97], [5.353, 4.625, 20.836], [0.717, 8.225, 22.972], [2.158, 8.226, 24.502], [2.158, 1.228, 24.496], [8.555, 2.975, 24.077], [0.717, 4.724, 22.971], [9.456, 3.086, 20.341], [3.124, 8.025, 20.71], [8.453, 4.957, 20.283], [5.968, 8.229, 22.979], [8.406, 1.315, 20.592], [9.63, 6.584, 20.327], [7.996, 3.034, 18.832], [4.551, 9.978, 22.496], [4.554, 6.422, 20.349], [1.528, 4.715, 18.822], [8.554, 9.978, 24.079], [7.411, 4.726, 24.506], [1.649, 1.28, 19.19], [9.852, 1.226, 24.449], [4.601, 4.727, 24.455], [1.829, 6.475, 22.688], [5.964, 1.228, 22.98], [0.23, 6.183, 15.227], [6.602, 8.336, 17.018], [3.303, 6.474, 24.08], [3.301, 2.975, 24.079], [9.457, -0.413, 20.37], [9.798, 6.474, 22.489], [4.601, 8.225, 24.452], [5.688, 8.244, 20.814], [2.158, 4.725, 24.501], [0.4, 6.451, 18.769], [5.47, 9.999, 18.885], [8.557, 6.476, 24.08], [7.411, 8.232, 24.506], [0.25, 2.897, 18.778], [4.378, 2.824, 20.37], [2.714, 3.103, 19.261], [4.55, 6.476, 22.496], [9.853, 4.724, 24.446], [4.55, 2.976, 22.497], [1.83, 2.977, 22.684], [9.853, 8.221, 24.448], [8.034, 10.012, 18.899], [0.703, 8.388, 20.731], [5.929, 6.475, 18.893], [0.452, 1.219, 20.835], [6.923, 8.343, 19.068], [0.501, 4.725, 20.765], [7.079, 6.479, 22.696], [6.934, 1.222, 19.041], [7.445, 4.987, 18.365], [0.013, -0.105, 18.663], [3.181, 5.74, 19.151], [8.517, 8.269, 20.664], [2.527, 5.738, 14.89], [1.506, 7.676, 13.31], [0.684, 9.941, 17.503], [8.893, 8.107, 12.528], [8.377, 5.964, 13.65], [8.446, 6.955, 18.55], [1.43, 5.53, 15.59], [5.299, 2.532, 18.604], [0.443, 8.731, 16.966], [5.709, 1.249, 20.83], [9.596, 2.575, 16.42], [4.175, 2.792, 16.478], [1.33, 4.83, 16.814], [4.615, 6.451, 16.159], [8.524, 7.687, 15.777], [7.785, 0.353, 13.219], [7.63, 8.636, 16.179], [3.526, 0.782, 15.038], [3.858, 8.52, 14.312], [2.337, 9.682, 19.434], [1.564, 0.469, 17.132], [5.964, 0.644, 15.088], [5.103, 3.189, 17.304], [1.982, 8.632, 20.241], [9.832, 2.315, 13.805], [5.957, 4.288, 17.173], [6.891, 0.467, 16.013], [8.799, 5.019, 16.936]]}, "run_times": ["melt and quench of 2 cells with the learned potential PET-MAD, 64 runs (171 atoms): 2,115 to 7,243 s each on 4 vCPUs (AMD EPYC, Intel Xeon).", "r²SCAN relaxation, 126 runs (171 atoms): 145 to 894 s each on 16 vCPUs (AMD EPYC, Intel Xeon).", "HSE06 single point, 4 runs (171 atoms): 556 to 896 s each on 16 vCPUs (AMD EPYC, Intel Xeon)."]}